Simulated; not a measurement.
{"formula": "SrLaVO4", "space_group": "Cc", "property": "magnetic ground state among collinear orders", "method": {"name": "r²SCAN+U (U = 1 eV on V)", "program": "dft", "known_error": "On oxides and halides with a U in our tests, it told rightly whether a magnet has a net moment or is an antiferromagnet in 158 of 184, missed measured ordered moments by 0.3 μB on average, and gave an order to 10 of 11 that really have none. Its competing phases and elements may have used any of our builds. Put on one zero, their energies agreed within 0.13 meV per atom in nine of ten, but about one magnetic run in fifty ended in another state."}, "notes": ["The moments are spins alone, and a site's is that within a sphere whose radius is about 0.4 of its atom's shortest bond.", "In our tests on oxides, the gap in r²SCAN with a U missed measured ones by 0.5 eV on average, and was about as often too wide as too narrow.", "With a U, an order of the d orbitals can distort a crystal far more than it really does."], "caution": "Some of these results are doubtful; see the notes after them.", "structure": {"cell": {"a": 5.475, "b": 12.601, "c": 5.513, "beta": 90.89}, "sites": [["Sr", "4a", 0, 0.1049, 0], ["La", "4a", 0.0151, 0.39, 0.0158], ["V", "4a", 0.0008, 0.2491, 0.5035], ["O", "4a", 0.0077, 0.4231, 0.4748], ["O", "4a", 0.2508, 0.2523, 0.7536], ["O", "4a", 0.2547, 0.2388, 0.2572], ["O", "4a", 0.4797, 0.4132, 0.0217]], "relaxed_in": "r²SCAN+U (U = 1 eV on V)", "starting_structure": "a calculated one from the Materials Project"}, "values": {"magnetic_order": "antiferromagnetic", "kind_of_order_is_decided_in_this_method": true, "net_moment_μB_per_formula_unit": 0.0, "site_moments_μB": {"V": [1.42, -1.42]}, "list_of_orders": [{"order": "the ground state's order (spins opposed in half of the V–V pairs at 3.89 Å, all at 5.45 Å, all at 5.57 Å and half at 6.84 Å)", "energy_meV_per_magnetic_atom": -12.1}, {"order": "spins opposed in none of the V–V pairs at 3.89 Å, none at 5.45 Å, none at 5.57 Å and all at 6.84 Å", "energy_meV_per_magnetic_atom": -1.4}, {"order": "spins opposed in half of the V–V pairs at 3.89 Å, none at 5.45 Å, all at 5.57 Å and 5/6 at 6.84 Å", "energy_meV_per_magnetic_atom": -0.8}, {"order": "parallel spins", "energy_meV_per_magnetic_atom": 0}, {"order": "spins opposed in all of the V–V pairs at 3.89 Å, none at 5.45 Å, none at 5.57 Å and 2/3 at 6.84 Å", "energy_meV_per_magnetic_atom": 6.9}]}, "ground_state": {"method": "r²SCAN+U", "program": "dft", "energy_above_hull_meV_per_atom": 0}, "notes_on_the_results": {"notes": ["By their coarse meshes of k-points, the list's energies can be several meV off.", "The crystal's relaxation began in space group Cmcm with 14 atoms in the primitive cell, and didn't keep that symmetry.", "Spins are parallel out to 3.85 Å, and opposed in all of the V–V pairs at 3.92 Å and in all at 5.48 Å. The spins form alternating (1 1 −1) layers, 3.7 Å apart. The pairs that O bridges at over 140° are V–O–V at 3.85 Å (178°), all parallel; and V–O–V at 3.92 Å (172°), all opposed.", "This is the lowest state found from ten collinear starts. The list's distances and energies, per V, are from rougher runs with fewer k-points, on the structure relaxed from parallel spins. With the two compared states relaxed and with the full k-points, this state lies 29 meV per V below parallel spins. The list leaves out further states, from 0.0 up.", "This order ends lower than in the list, after a relaxation that strains the crystal by up to 1.3% and shifts atoms by up to 0.13 Å.", "The electrons with a U may settle in several states, and this is the lowest that a search found in this cell. The orbitals with a U have less symmetry than the starting structure, and the atoms were free to follow. A run that starts from free atoms' orbitals, with high parallel spins, ends instead in a metal. That lies 6 meV per atom above the lowest state that a search of the orbitals finds, with both on a starting guess that a learned potential had relaxed and DFT hadn't."]}}